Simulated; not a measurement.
{"formula": "Gd3Y13O24", "space_group": "C2", "property": "infrared spectrum", "method": {"name": "r²SCAN, from the harmonic vibrations at Γ and the Born charges, with those charges from Berry phases, and with the electronic permittivity in HSE06", "program": "dft", "known_error": "In our tests of r²SCAN on 200 measured infrared and Raman lines of 41 crystals, half of the frequencies were within 1.6% and nine in ten within 7%, soft ones worst, but no intensity was compared with a measurement; none of those tests was on a magnet."}, "notes": ["In our tests HSE06's electronic permittivity was 5% below the measured one in MnO, and 7 to 25% below PBEsol+U's in four oxides.", "By symmetry, the optical modes are 57A + 60B, seen in both Raman and infrared spectra.", "Only a few kinds of bond are examined in naming a mode's motion, so it may also stretch others.", "The lines are at their harmonic, transverse frequencies. Stability away from Γ wasn't calculated. Intensities are areas, averaged over directions and for a mole of the formula as it's written. A relative one has the largest as 100. Brackets give the direction of the field that is absorbed. Only the main shares of the kinetic energy are given.", "The remaining notes are on the crystal's structure and ground state.", "The gap in r²SCAN is typically 20 to 30% too narrow, by our tests.", "r²SCAN can choose the wrong magnetic order, or give one to a crystal that really has none."], "caution": "Some of these results are doubtful; see the notes after them.", "structure": {"cell": {"a": 15.044, "b": 10.648, "c": 10.641, "beta": 134.94}, "sites": [["Gd", "2a", 0, 0, 0], ["Gd", "4c", 0.2178, 0.5314, 0.968], ["Y", "2a", 0, 0.4981, 0], ["Y", "2b", 0, 0.064, 0.5], ["Y", "2b", 0, 0.5648, 0.5], ["Y", "4c", 0.0017, 0.2825, 0.253], ["Y", "4c", 0.0014, 0.7808, 0.251], ["Y", "4c", 0.2179, 0.0319, 0.4684], ["Y", "4c", 0.2495, 0.7822, 0.7164], ["Y", "4c", 0.2497, 0.281, 0.7818], ["O", "4c", 0.0979, 0.411, 0.7054], ["O", "4c", 0.0978, 0.6519, 0.99], ["O", "4c", 0.0983, 0.9116, 0.4887], ["O", "4c", 0.1, 0.1533, 0.2111], ["O", "4c", 0.1281, 0.1422, 0.7789], ["O", "4c", 0.1291, 0.9189, 0.9773], ["O", "4c", 0.1302, 0.423, 0.2818], ["O", "4c", 0.13, 0.6408, 0.4784], ["O", "4c", 0.1387, 0.3776, 0.0193], ["O", "4c", 0.1389, 0.6848, 0.7581], ["O", "4c", 0.1411, 0.1825, 0.5215], ["O", "4c", 0.1432, 0.8797, 0.2647]], "relaxed_in": "r²SCAN", "starting_structure": "a calculated one from the Materials Project"}, "values": {"infrared_active_lines": 117, "strongest_line_cm-1": 355, "its_intensity_km_per_mol": 4140, "total_intensity_km_per_mol": 33546, "highest_polar_longitudinal_frequency_cm-1": 626, "lines": [{"frequency_cm-1": 100, "symmetry": "B (⊥ b)", "relative_intensity": 0, "raman_active": true, "kinetic_energy": "Gd 67%, Y 27%"}, {"frequency_cm-1": 105, "symmetry": "A (∥ b)", "relative_intensity": 0, "raman_active": true, "kinetic_energy": "Y 60%, Gd 34%"}, {"frequency_cm-1": 108, "symmetry": "B (⊥ b)", "relative_intensity": 0, "raman_active": true, "kinetic_energy": "Gd 50%, Y 42%"}, {"frequency_cm-1": 112, "symmetry": "B (⊥ b)", "relative_intensity": 0, "raman_active": true, "kinetic_energy": "Gd 63%, Y 31%"}, {"frequency_cm-1": 114, "symmetry": "A (∥ b)", "relative_intensity": 0, "raman_active": true, "kinetic_energy": "Gd 54%, Y 40%"}, {"frequency_cm-1": 114, "symmetry": "A (∥ b)", "relative_intensity": 0, "raman_active": true, "kinetic_energy": "Gd 51%, Y 42%"}, {"frequency_cm-1": 119, "symmetry": "B (⊥ b)", "relative_intensity": 0, "raman_active": true, "kinetic_energy": "Y 66%, Gd 26%"}, {"frequency_cm-1": 119, "symmetry": "A (∥ b)", "relative_intensity": 0, "raman_active": true, "kinetic_energy": "Y 79%"}, {"frequency_cm-1": 122, "symmetry": "A (∥ b)", "relative_intensity": 0, "raman_active": true, "kinetic_energy": "Y 70%, Gd 23%"}, {"frequency_cm-1": 126, "symmetry": "B (⊥ b)", "relative_intensity": 0, "raman_active": true, "kinetic_energy": "Y 72%, Gd 20%"}, {"frequency_cm-1": 127, "symmetry": "B (⊥ b)", "relative_intensity": 0, "raman_active": true, "kinetic_energy": "Y 76%, Gd 16%"}, {"frequency_cm-1": 129, "symmetry": "A (∥ b)", "relative_intensity": 0, "raman_active": true, "kinetic_energy": "Y 83%"}, {"frequency_cm-1": 141, "symmetry": "A (∥ b)", "relative_intensity": 0, "raman_active": true, "kinetic_energy": "Y 48%, Gd 47%"}, {"frequency_cm-1": 146, "symmetry": "A (∥ b)", "relative_intensity": 0, "raman_active": true, "kinetic_energy": "Y 71%, Gd 21%"}, {"frequency_cm-1": 150, "symmetry": "B (⊥ b)", "relative_intensity": 0, "raman_active": true, "kinetic_energy": "Y 78%, Gd 16%"}, {"frequency_cm-1": 152, "symmetry": "B (⊥ b)", "relative_intensity": 0, "raman_active": true, "kinetic_energy": "Y 84%"}, {"frequency_cm-1": 154, "symmetry": "B (⊥ b)", "relative_intensity": 0, "raman_active": true, "kinetic_energy": "Y 76%, Gd 19%"}, {"frequency_cm-1": 154, "symmetry": "A (∥ b)", "relative_intensity": 0, "raman_active": true, "kinetic_energy": "Y 70%, Gd 25%"}, {"frequency_cm-1": 160, "symmetry": "B (⊥ b)", "relative_intensity": 0, "raman_active": true, "kinetic_energy": "Y 61%, Gd 34%"}, {"frequency_cm-1": 161, "symmetry": "A (∥ b)", "relative_intensity": 0, "raman_active": true, "kinetic_energy": "Y 83%"}, {"frequency_cm-1": 165, "symmetry": "B (⊥ b)", "relative_intensity": 0, "raman_active": true, "kinetic_energy": "Y 87%"}, {"frequency_cm-1": 170, "symmetry": "B (⊥ b)", "relative_intensity": 0, "raman_active": true, "kinetic_energy": "Y 87%"}, {"frequency_cm-1": 171, "symmetry": "A (∥ b)", "relative_intensity": 0, "raman_active": true, "kinetic_energy": "Y 77%, Gd 17%"}, {"frequency_cm-1": 177, "symmetry": "B (⊥ b)", "relative_intensity": 0, "raman_active": true, "kinetic_energy": "Y 91%"}, {"frequency_cm-1": 178, "symmetry": "A (∥ b)", "relative_intensity": 0, "raman_active": true, "kinetic_energy": "Y 80%"}, {"frequency_cm-1": 179, "symmetry": "B (⊥ b)", "relative_intensity": 0, "raman_active": true, "kinetic_energy": "Y 93%"}, {"frequency_cm-1": 185, "symmetry": "A (∥ b)", "relative_intensity": 0, "raman_active": true, "kinetic_energy": "Y 86%"}, {"frequency_cm-1": 186, "symmetry": "B (⊥ b)", "relative_intensity": 0, "raman_active": true, "kinetic_energy": "Y 85%"}, {"frequency_cm-1": 189, "symmetry": "A (∥ b)", "relative_intensity": 0, "raman_active": true, "kinetic_energy": "Y 88%"}, {"frequency_cm-1": 192, "symmetry": "B (⊥ b)", "relative_intensity": 0, "raman_active": true, "kinetic_energy": "Y 90%"}, {"frequency_cm-1": 212, "symmetry": "B (⊥ b)", "relative_intensity": 0, "raman_active": true, "kinetic_energy": "Y 66%, Gd 25%"}, {"frequency_cm-1": 215, "symmetry": "B (⊥ b)", "relative_intensity": 1, "raman_active": true, "kinetic_energy": "Y 70%, Gd 20%"}, {"frequency_cm-1": 218, "symmetry": "A (∥ b)", "relative_intensity": 0, "raman_active": true, "kinetic_energy": "Y 81%"}, {"frequency_cm-1": 222, "symmetry": "B (⊥ b)", "relative_intensity": 1, "raman_active": true, "kinetic_energy": "Y 72%, Gd 16%"}, {"frequency_cm-1": 226, "symmetry": "A (∥ b)", "relative_intensity": 0, "raman_active": true, "kinetic_energy": "Y 84%"}, {"frequency_cm-1": 229, "symmetry": "A (∥ b)", "relative_intensity": 0, "raman_active": true, "kinetic_energy": "Y 79%"}, {"frequency_cm-1": 233, "symmetry": "A (∥ b)", "relative_intensity": 0, "raman_active": true, "kinetic_energy": "Y 87%"}, {"frequency_cm-1": 233, "symmetry": "B (⊥ b)", "relative_intensity": 2, "raman_active": true, "kinetic_energy": "Y 82%"}, {"frequency_cm-1": 234, "symmetry": "B (⊥ b)", "relative_intensity": 2, "raman_active": true, "kinetic_energy": "Y 82%, O 15%"}, {"frequency_cm-1": 234, "symmetry": "A (∥ b)", "relative_intensity": 2, "raman_active": true, "kinetic_energy": "Y 84%, O 16%"}, {"frequency_cm-1": 235, "symmetry": "A (∥ b)", "relative_intensity": 0, "raman_active": true, "kinetic_energy": "Y 87%"}, {"frequency_cm-1": 237, "symmetry": "B (⊥ b)", "relative_intensity": 0, "raman_active": true, "kinetic_energy": "Y 86%"}, {"frequency_cm-1": 283, "symmetry": "A (∥ b)", "relative_intensity": 36, "raman_active": true, "kinetic_energy": "Y 57%, O 35%"}, {"frequency_cm-1": 283, "symmetry": "B (⊥ b)", "relative_intensity": 9, "raman_active": true, "kinetic_energy": "Y 74%, O 16%"}, {"frequency_cm-1": 285, "symmetry": "B (⊥ b)", "relative_intensity": 47, "raman_active": true, "kinetic_energy": "Y 50%, O 47%"}, {"frequency_cm-1": 287, "symmetry": "A (∥ b)", "relative_intensity": 51, "raman_active": true, "kinetic_energy": "O 54%, Y 44%", "motion": "stretches Y–O"}, {"frequency_cm-1": 287, "symmetry": "B (⊥ b)", "relative_intensity": 80, "raman_active": true, "kinetic_energy": "O 75%, Y 23%", "motion": "stretches Y–O"}, {"frequency_cm-1": 289, "symmetry": "B (⊥ b)", "relative_intensity": 35, "raman_active": true, "kinetic_energy": "Y 58%, O 39%"}, {"frequency_cm-1": 303, "symmetry": "A (∥ b)", "relative_intensity": 3, "raman_active": true, "kinetic_energy": "O 92%", "motion": "stretches Y–O"}, {"frequency_cm-1": 308, "symmetry": "B (⊥ b)", "relative_intensity": 1, "raman_active": true, "kinetic_energy": "O 93%", "motion": "stretches Y–O"}, {"frequency_cm-1": 309, "symmetry": "A (∥ b)", "relative_intensity": 4, "raman_active": true, "kinetic_energy": "O 93%", "motion": "stretches Y–O"}, {"frequency_cm-1": 309, "symmetry": "B (⊥ b)", "relative_intensity": 35, "raman_active": true, "kinetic_energy": "O 81%, Y 19%", "motion": "stretches Y–O"}, {"frequency_cm-1": 311, "symmetry": "A (∥ b)", "relative_intensity": 22, "raman_active": true, "kinetic_energy": "O 87%", "motion": "stretches Y–O"}, {"frequency_cm-1": 312, "symmetry": "B (⊥ b)", "relative_intensity": 0, "raman_active": true, "kinetic_energy": "O 92%"}, {"frequency_cm-1": 314, "symmetry": "B (⊥ b)", "relative_intensity": 26, "raman_active": true, "kinetic_energy": "O 82%, Y 17%", "motion": "stretches Y–O"}, {"frequency_cm-1": 316, "symmetry": "A (∥ b)", "relative_intensity": 0, "raman_active": true, "kinetic_energy": "O 93%", "motion": "stretches Y–O"}, {"frequency_cm-1": 316, "symmetry": "B (⊥ b)", "relative_intensity": 2, "raman_active": true, "kinetic_energy": "O 95%"}, {"frequency_cm-1": 318, "symmetry": "B (⊥ b)", "relative_intensity": 1, "raman_active": true, "kinetic_energy": "O 95%"}, {"frequency_cm-1": 321, "symmetry": "A (∥ b)", "relative_intensity": 7, "raman_active": true, "kinetic_energy": "O 95%", "motion": "stretches Y–O"}, {"frequency_cm-1": 321, "symmetry": "B (⊥ b)", "relative_intensity": 35, "raman_active": true, "kinetic_energy": "O 89%", "motion": "stretches Y–O"}, {"frequency_cm-1": 322, "symmetry": "A (∥ b)", "relative_intensity": 19, "raman_active": true, "kinetic_energy": "O 91%", "motion": "stretches Y–O"}, {"frequency_cm-1": 322, "symmetry": "B (⊥ b)", "relative_intensity": 41, "raman_active": true, "kinetic_energy": "O 91%", "motion": "stretches Y–O"}, {"frequency_cm-1": 324, "symmetry": "A (∥ b)", "relative_intensity": 0, "raman_active": true, "kinetic_energy": "O 97%"}, {"frequency_cm-1": 339, "symmetry": "B (⊥ b)", "relative_intensity": 0, "raman_active": true, "kinetic_energy": "O 96%", "motion": "stretches Y–O"}, {"frequency_cm-1": 340, "symmetry": "A (∥ b)", "relative_intensity": 5, "raman_active": true, "kinetic_energy": "O 96%", "motion": "stretches Y–O"}, {"frequency_cm-1": 342, "symmetry": "B (⊥ b)", "relative_intensity": 0, "raman_active": true, "kinetic_energy": "O 96%", "motion": "stretches Y–O"}, {"frequency_cm-1": 342, "symmetry": "A (∥ b)", "relative_intensity": 0, "raman_active": true, "kinetic_energy": "O 96%"}, {"frequency_cm-1": 343, "symmetry": "B (⊥ b)", "relative_intensity": 0, "raman_active": true, "kinetic_energy": "O 97%"}, {"frequency_cm-1": 344, "symmetry": "B (⊥ b)", "relative_intensity": 0, "raman_active": true, "kinetic_energy": "O 97%"}, {"frequency_cm-1": 347, "symmetry": "A (∥ b)", "relative_intensity": 0, "raman_active": true, "kinetic_energy": "O 95%", "motion": "stretches Y–O"}, {"frequency_cm-1": 349, "symmetry": "A (∥ b)", "relative_intensity": 0, "raman_active": true, "kinetic_energy": "O 96%", "motion": "stretches Y–O"}, {"frequency_cm-1": 353, "symmetry": "B (⊥ b)", "relative_intensity": 90, "raman_active": true, "kinetic_energy": "O 89%", "motion": "stretches Y–O"}, {"frequency_cm-1": 353, "symmetry": "A (∥ b)", "relative_intensity": 0, "raman_active": true, "kinetic_energy": "O 94%"}, {"frequency_cm-1": 355, "symmetry": "A (∥ b)", "relative_intensity": 100, "raman_active": true, "kinetic_energy": "O 89%", "motion": "stretches Y–O"}, {"frequency_cm-1": 356, "symmetry": "B (⊥ b)", "relative_intensity": 95, "raman_active": true, "kinetic_energy": "O 89%", "motion": "stretches Y–O"}, {"frequency_cm-1": 370, "symmetry": "A (∥ b)", "relative_intensity": 0, "raman_active": true, "kinetic_energy": "O 93%", "motion": "stretches Y–O"}, {"frequency_cm-1": 370, "symmetry": "B (⊥ b)", "relative_intensity": 0, "raman_active": true, "kinetic_energy": "O 92%", "motion": "stretches Y–O"}, {"frequency_cm-1": 372, "symmetry": "B (⊥ b)", "relative_intensity": 0, "raman_active": true, "kinetic_energy": "O 93%", "motion": "stretches Y–O"}, {"frequency_cm-1": 372, "symmetry": "A (∥ b)", "relative_intensity": 0, "raman_active": true, "kinetic_energy": "O 93%", "motion": "stretches Y–O"}, {"frequency_cm-1": 373, "symmetry": "A (∥ b)", "relative_intensity": 0, "raman_active": true, "kinetic_energy": "O 94%", "motion": "stretches Y–O"}, {"frequency_cm-1": 384, "symmetry": "A (∥ b)", "relative_intensity": 0, "raman_active": true, "kinetic_energy": "O 92%", "motion": "stretches Y–O"}, {"frequency_cm-1": 385, "symmetry": "B (⊥ b)", "relative_intensity": 0, "raman_active": true, "kinetic_energy": "O 95%", "motion": "stretches Y–O"}, {"frequency_cm-1": 388, "symmetry": "B (⊥ b)", "relative_intensity": 0, "raman_active": true, "kinetic_energy": "O 95%", "motion": "stretches Y–O"}, {"frequency_cm-1": 389, "symmetry": "A (∥ b)", "relative_intensity": 0, "raman_active": true, "kinetic_energy": "O 93%", "motion": "stretches Y–O"}, {"frequency_cm-1": 390, "symmetry": "A (∥ b)", "relative_intensity": 0, "raman_active": true, "kinetic_energy": "O 93%", "motion": "stretches Y–O"}, {"frequency_cm-1": 402, "symmetry": "B (⊥ b)", "relative_intensity": 3, "raman_active": true, "kinetic_energy": "O 98%", "motion": "stretches Y–O"}, {"frequency_cm-1": 403, "symmetry": "A (∥ b)", "relative_intensity": 3, "raman_active": true, "kinetic_energy": "O 98%"}, {"frequency_cm-1": 404, "symmetry": "B (⊥ b)", "relative_intensity": 3, "raman_active": true, "kinetic_energy": "O 98%", "motion": "stretches Y–O"}, {"frequency_cm-1": 414, "symmetry": "A (∥ b)", "relative_intensity": 0, "raman_active": true, "kinetic_energy": "O 97%", "motion": "stretches Y–O"}, {"frequency_cm-1": 426, "symmetry": "B (⊥ b)", "relative_intensity": 0, "raman_active": true, "kinetic_energy": "O 96%", "motion": "stretches Y–O"}, {"frequency_cm-1": 427, "symmetry": "A (∥ b)", "relative_intensity": 0, "raman_active": true, "kinetic_energy": "O 96%", "motion": "stretches Y–O"}, {"frequency_cm-1": 427, "symmetry": "B (⊥ b)", "relative_intensity": 0, "raman_active": true, "kinetic_energy": "O 96%", "motion": "stretches Y–O"}, {"frequency_cm-1": 431, "symmetry": "A (∥ b)", "relative_intensity": 0, "raman_active": true, "kinetic_energy": "O 95%", "motion": "stretches Y–O"}, {"frequency_cm-1": 444, "symmetry": "B (⊥ b)", "relative_intensity": 3, "raman_active": true, "kinetic_energy": "O 98%", "motion": "stretches Y–O"}, {"frequency_cm-1": 445, "symmetry": "A (∥ b)", "relative_intensity": 2, "raman_active": true, "kinetic_energy": "O 98%", "motion": "stretches Y–O"}, {"frequency_cm-1": 447, "symmetry": "B (⊥ b)", "relative_intensity": 3, "raman_active": true, "kinetic_energy": "O 98%", "motion": "stretches Y–O"}, {"frequency_cm-1": 454, "symmetry": "B (⊥ b)", "relative_intensity": 0, "raman_active": true, "kinetic_energy": "O 99%", "motion": "stretches Y–O"}, {"frequency_cm-1": 456, "symmetry": "B (⊥ b)", "relative_intensity": 0, "raman_active": true, "kinetic_energy": "O 99%", "motion": "stretches Y–O"}, {"frequency_cm-1": 458, "symmetry": "A (∥ b)", "relative_intensity": 0, "raman_active": true, "kinetic_energy": "O 99%", "motion": "stretches Y–O"}, {"frequency_cm-1": 471, "symmetry": "B (⊥ b)", "relative_intensity": 0, "raman_active": true, "kinetic_energy": "O 99%", "motion": "stretches Y–O"}, {"frequency_cm-1": 473, "symmetry": "B (⊥ b)", "relative_intensity": 0, "raman_active": true, "kinetic_energy": "O 99%", "motion": "stretches Y–O"}, {"frequency_cm-1": 474, "symmetry": "A (∥ b)", "relative_intensity": 0, "raman_active": true, "kinetic_energy": "O 99%", "motion": "stretches Y–O"}, {"frequency_cm-1": 507, "symmetry": "A (∥ b)", "relative_intensity": 0, "raman_active": true, "kinetic_energy": "O 95%", "motion": "stretches Y–O"}, {"frequency_cm-1": 523, "symmetry": "B (⊥ b)", "relative_intensity": 0, "raman_active": true, "kinetic_energy": "O 95%", "motion": "stretches Y–O"}, {"frequency_cm-1": 523, "symmetry": "B (⊥ b)", "relative_intensity": 0, "raman_active": true, "kinetic_energy": "O 95%", "motion": "stretches Y–O"}, {"frequency_cm-1": 525, "symmetry": "A (∥ b)", "relative_intensity": 0, "raman_active": true, "kinetic_energy": "O 95%", "motion": "stretches Y–O"}, {"frequency_cm-1": 551, "symmetry": "B (⊥ b)", "relative_intensity": 9, "raman_active": true, "kinetic_energy": "O 94%", "motion": "stretches Y–O"}, {"frequency_cm-1": 552, "symmetry": "A (∥ b)", "relative_intensity": 8, "raman_active": true, "kinetic_energy": "O 94%", "motion": "stretches Y–O"}, {"frequency_cm-1": 553, "symmetry": "B (⊥ b)", "relative_intensity": 9, "raman_active": true, "kinetic_energy": "O 94%", "motion": "stretches Y–O"}, {"frequency_cm-1": 558, "symmetry": "A (∥ b)", "relative_intensity": 0, "raman_active": true, "kinetic_energy": "O 100%", "motion": "stretches Y–O"}, {"frequency_cm-1": 564, "symmetry": "A (∥ b)", "relative_intensity": 0, "raman_active": true, "kinetic_energy": "O 100%", "motion": "stretches Y–O"}, {"frequency_cm-1": 566, "symmetry": "A (∥ b)", "relative_intensity": 0, "raman_active": true, "kinetic_energy": "O 100%"}, {"frequency_cm-1": 579, "symmetry": "A (∥ b)", "relative_intensity": 0, "raman_active": true, "kinetic_energy": "O 95%", "motion": "stretches Y–O"}, {"frequency_cm-1": 581, "symmetry": "A (∥ b)", "relative_intensity": 0, "raman_active": true, "kinetic_energy": "O 95%", "motion": "stretches Y–O"}, {"frequency_cm-1": 585, "symmetry": "B (⊥ b)", "relative_intensity": 0, "raman_active": true, "kinetic_energy": "O 96%", "motion": "stretches Y–O"}, {"frequency_cm-1": 586, "symmetry": "A (∥ b)", "relative_intensity": 0, "raman_active": true, "kinetic_energy": "O 96%", "motion": "stretches Y–O"}, {"frequency_cm-1": 588, "symmetry": "B (⊥ b)", "relative_intensity": 0, "raman_active": true, "kinetic_energy": "O 96%", "motion": "stretches Y–O"}]}, "ground_state": {"method": "r²SCAN", "program": "dft", "energy_above_hull_meV_per_atom": 1, "magnetic_order": "ferrimagnetic", "kind_of_order_is_decided_in_this_method": false}, "notes_on_the_results": {"notes": ["The second strongest line, at 356 cm⁻¹, is 95% as strong as the strongest, so a small error could make them change places.", "The Born charges, as means over directions and each element's atoms, are 3.71 for Gd, 3.68 for Y and −2.46 for O. A line's dipole needn't follow from the mean Born charges, since their principal values run from 2.87 to 4.26 for Y.", "The remaining notes are on the crystal's structure and ground state.", "The magnetic order is undecided, since the lowest states are too close to rank with confidence."]}, "run_times": {"this_property": ["r²SCAN finite-difference Γ-point phonons with their ground state (40 atoms, 24 k-points, spin-polarised): 83 min on 16 vCPUs (AMD EPYC).", "r²SCAN single point with Berry-phase polarisation, 121 runs (40 atoms, 3×3×3 k-mesh, spin-polarised): 4.4 to 14 min each on 16 vCPUs, summing to 12 h.", "HSE06 single point (40 atoms, 4 k-points, spin-polarised): 74 s on 16 vCPUs (AMD EPYC).", "HSE06 DFPT permittivity and Born charges with their ground state (40 atoms, 4 k-points, spin-polarised): 16 min on 32 vCPUs (AMD EPYC).", "Together these used 219 vCPU-hours."]}}